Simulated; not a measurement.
{"formula": "Cu4MgGa2Al2O4(AsO4)4", "space_group": "P1", "property": "magnetic ground state among collinear orders", "method": {"name": "r²SCAN+U (U = 3 eV on Cu)", "program": "dft", "known_error": "It can choose the wrong order, or give one to a crystal that really has none, and on three antiferromagnets of divalent Cu in our tests, r²SCAN with a U made the strongest coupling 1.3 to 1.9 times the measured one. Its competing phases and elements may have used any of our builds. Put on one zero, their energies agreed within 0.13 meV per atom in nine of ten, but about one magnetic run in fifty ended in another state."}, "notes": ["The moments are spins alone, and a site's is that within a sphere whose radius is about 0.4 of its atom's shortest bond.", "A label such as Cu2 counts that element's sites, in the structure's order."], "caution": "Some of these results are doubtful; see the notes after them.", "structure": {"cell": {"a": 5.666, "b": 7.515, "c": 10.657, "alpha": 91.34, "beta": 89.06, "gamma": 79.97}, "sites": [["Cu", "1a", 0, 0, 0], ["Cu", "1a", 0.2906, -0.0777, 0.5156], ["Cu", "1a", 0.4855, -0.1067, 0.786], ["Cu", "1a", 0.8131, -0.0832, 0.3158], ["Mg", "1a", 0.8185, 0.7, 0.0719], ["Ga", "1a", 0.4156, 0.5303, 0.9834], ["Ga", "1a", 0.839, 0.2564, 0.4707], ["Al", "1a", 0.3482, 0.2357, 0.3341], ["Al", "1a", 0.9261, 0.5206, 0.8345], ["As", "1a", 0.313, 0.6605, 0.2726], ["As", "1a", 0.4667, 0.1075, 0.0524], ["As", "1a", 0.8174, 0.6693, 0.5587], ["As", "1a", 0.9317, 0.1166, 0.7429], ["O", "1a", 0.1498, 0.1559, 0.4356], ["O", "1a", 0.1022, 0.5925, 0.9548], ["O", "1a", 0.2027, 0.0155, 0.6848], ["O", "1a", 0.3038, 0.4727, 0.3514], ["O", "1a", 0.2838, 0.1803, 0.176], ["O", "1a", 0.3319, -0.0225, 0.9553], ["O", "1a", 0.4234, 0.8201, 0.3528], ["O", "1a", 0.5065, 0.612, 0.1436], ["O", "1a", 0.5383, 0.2857, 0.9782], ["O", "1a", 0.5438, 0.7691, 0.6175], ["O", "1a", 0.6473, 0.1569, 0.3644], ["O", "1a", 0.6512, 0.6254, 0.9051], ["O", "1a", 0.7197, -0.0274, 0.1018], ["O", "1a", 0.7829, 0.5032, 0.4548], ["O", "1a", 0.7445, 0.2091, 0.6315], ["O", "1a", 0.8062, -0.031, 0.8259], ["O", "1a", 0.9541, 0.8191, 0.4853], ["O", "1a", 0.9808, 0.5809, 0.6811], ["O", "1a", 0.9857, 0.2842, 0.8416], ["O", "1a", 1.0359, 0.7293, 0.2153]], "relaxed_in": "r²SCAN+U (U = 3 eV on Cu)", "starting_structure": "a calculated one from the Materials Project"}, "values": {"magnetic_order": "ferromagnetic", "kind_of_order_is_decided_in_this_method": false, "net_moment_μB_per_formula_unit": 2.0, "magnetisation_T": 0.052, "site_moments_μB": {"Cu2": 0.71, "Cu3": 0.49, "Cu4": 0.32, "O1": 0.04, "O3": 0.07, "O6": 0.03, "O7": 0.05, "O10": 0.08}, "spin_polarisation_at_fermi_level_percent": -100, "whole_band_gap_of_the_insulating_spin_eV": 1.9, "list_of_orders": [{"order": "parallel spins", "energy_meV_per_magnetic_atom": 0}, {"order": "spins opposed in none of the Cu2–Cu3 pairs at 3.10 Å, none of the Cu2–Cu4 pairs at 3.48 Å, none at 3.61 Å, none of the Cu3–Cu4 pairs at 5.98 Å and all of the Cu2–Cu2 pairs at 7.52 Å", "energy_meV_per_magnetic_atom": 0.7}, {"order": "spins opposed in none of the Cu2–Cu3 pairs at 3.10 Å, none of the Cu2–Cu4 pairs at 3.48 Å, all at 3.61 Å, none of the Cu3–Cu4 pairs at 5.98 Å and all of the Cu2–Cu2 pairs at 7.52 Å", "energy_meV_per_magnetic_atom": 3.6}, {"order": "spins opposed in all of the Cu2–Cu3 pairs at 3.10 Å, none of the Cu2–Cu4 pairs at 3.48 Å, all at 3.61 Å, none of the Cu3–Cu4 pairs at 5.98 Å and none of the Cu2–Cu2 pairs at 7.52 Å", "energy_meV_per_magnetic_atom": 7.3}]}, "ground_state": {"method": "r²SCAN+U", "program": "dft", "energy_above_hull_meV_per_atom": 73}, "notes_on_the_results": {"notes": ["By their coarse meshes of k-points, the list's energies can be several meV off.", "The polarisation is averaged over about 0.1 eV, and is negative since it favours the minority spin.", "The crystal's relaxation moved far from the starting structure.", "The magnetic order is undecided, since the lowest states are too close to rank with confidence. One of them has opposed spins and no net moment, and the values are for another.", "This is the lowest state found from 14 collinear starts. The list's distances and energies, per magnetic atom, are from rougher runs with fewer k-points, on the structure relaxed from parallel spins. With the full k-points, and relaxed only where that promised a gain, the best other state lies 0.7 meV per magnetic atom higher. The list leaves out further states, from +4.5 up. The atoms that count as magnetic here are half of the Cu.", "The electrons with a U may settle in several states, and this is the lowest that a search found in this cell.", "The ground state's Fermi level lies less than 0.1 eV above a gap of about 0.8 eV, with 1 electron between them for every 33 atoms, and less than 0.1 eV below a gap of about 0.4 eV, with 1 hole between them for every 33 atoms. It is a half-metal, with its gap in the majority spin.", "The crystal comes out as a metal with its U, which suits insulators: a U favours moments, and an order of charges or orbitals that would open a gap can be missed."]}}